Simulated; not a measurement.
{"formula": "Ba9In4", "space_group": "I4/m", "property": "surface energy and work function", "of": {"face": "(1 0 0)", "terminations": ["In, with Ba at 0.15 Å beneath it as cut", "Ba, with In at 1.40 Å beneath it as cut"]}, "method": {"name": "r²SCAN on a slab", "program": "dft", "known_error": "In our r²SCAN tests on four faces of Fe and Ni, work functions were 0.25 to 1.0 eV too low, and Fe's mean surface energy matched measurement; other magnets' are untested."}, "notes": ["Those differ slightly, which adds to the error of any difference between the runs, and can by itself fail a check.", "The slab was started in the crystal's magnetic order, and no other was tried at the face.", "The surface stress is rough: in our test on one face of a metal, it went from 0.8 to 1.9 N/m with the mesh and the thickness.", "The cut breaks 14.2 Ba–Ba (4.29 to 4.59 Å) and 9.4 Ba–In (3.56 to 4.27 Å) bonds per nm², for the two new faces together.", "The slab's two sides differ, so its energy and stress are their means, and any pair of numbers is in the order of the terminations.", "The slab is bare and stoichiometric. A learned potential (PET-OMat) chose its cut and starting positions, from which r²SCAN relaxed it, with its middle held. A reconstruction may have been missed, and no other thickness was tried."], "caution": "The crystal's structure or ground state is in some doubt; see the notes after the results.", "values": {"mean_surface_energy_J_per_m2": 0.4, "work_function_eV": [2.47, 2.38], "mean_tensile_surface_stress_averaged_over_directions_N_per_m": 0.2, "outer_atoms_move_out_from_slab_middle_A": [{"In": -0.54}, {"Ba": -0.07}]}, "structure": {"cell": {"a": 14.111, "c": 6}, "sites": [["Ba", "2a", 0, 0, 0], ["Ba", "8h", 0.1158, 0.3704, 0], ["Ba", "8h", 0.3122, 0.6099, 0], ["In", "8h", 0.099, 0.7612, 0]], "relaxed_in": "r²SCAN", "starting_structure": "a calculated one from the Materials Project", "slab": {"atoms": 26, "thickness_A": 14.1, "surface_cell": {"a": 6.0, "b": 14.11, "gamma": 90.0}}}, "ground_state": {"method": "r²SCAN", "program": "dft", "energy_above_hull_meV_per_atom": 14, "magnetic_order": "ferromagnetic", "kind_of_order_is_decided_in_this_method": false}, "notes_on_the_results": {"notes": ["Another cut of this face gives 0.4 J/m².", "The remaining notes are on the crystal's structure and ground state.", "The magnetic order is undecided, since a rougher run with opposed spins, which are slight within the atomic spheres, ended near or below parallel spins and wasn't followed up. DFT often gives a metal weak moments that the real one lacks, so this one's may not be real."]}, "run_times": {"this_property": ["The learned potential PET-OMat, first guess at the structure, which DFT may not use (13 atoms): 10 s on 4 vCPUs (AMD EPYC).", "The learned potential PET-OMat, screening and relaxations of candidate slabs, 3 runs (at most 96 atoms): from 27 s (1 face) to 3.1 min (13 faces) on 16 vCPUs, summing to 4.3 min.", "r²SCAN relaxation in a fixed cell, 4 runs (spin-polarised, cell with vacuum, 5 steps): from 3.3 min (52 atoms, 9 k-points) to 12 min (52 atoms, 14 k-points) on 16 vCPUs (AMD EPYC), summing to 32 min.", "r²SCAN relaxation in a fixed cell (52 atoms, 14 k-points, spin-polarised, cell with vacuum, 6 steps): 20 min on 32 vCPUs (Intel Xeon).", "r²SCAN single point, with its SCF unconverged (26 atoms, 40 k-points, spin-polarised, cell with vacuum): 35 min on 16 vCPUs (AMD EPYC).", "r²SCAN single point (26 atoms, 40 k-points, spin-polarised, cell with vacuum): 50 min on 32 vCPUs (Intel Xeon).", "r²SCAN single point (13 atoms, 420 k-points, spin-polarised): 20 min on 16 vCPUs (AMD EPYC).", "r²SCAN single point, 9 runs (spin-polarised): from 1.9 min (13 atoms, 400 k-points) to 18 min (26 atoms, 60 k-points, cell with vacuum) on 16 vCPUs (AMD EPYC), summing to 69 min.", "r²SCAN single point (52 atoms, 20 k-points, spin-polarised, cell with vacuum): 8.9 min on 32 vCPUs (AMD EPYC).", "r²SCAN relaxation in a fixed cell, with its SCF unconverged (26 atoms, 28 k-points, spin-polarised, cell with vacuum): 20 min on 16 vCPUs (AMD EPYC).", "r²SCAN relaxation in a fixed cell (26 atoms, 28 k-points, spin-polarised, cell with vacuum, 7 steps): 1.8 h on 32 vCPUs (AMD EPYC).", "Together these used 148 vCPU-hours.", "These runs were for 6 cuts of its faces together."]}}